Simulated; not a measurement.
{"formula": "TiTeSe", "space_group": "P3m1", "property": "optical response and colour of a metal", "method": {"name": "r²SCAN+rVV10", "program": "dft", "known_error": "In our tests on 21 metals, its reflectance near 633 nm missed the measured one by 4 percentage points in the median, but by 19 to 28 in copper, TiN and AuAl₂, and in an earlier test by 38 in VN."}, "notes": ["The spectrum is that of independent particles, without local fields or spin–orbit coupling. The free electrons' damping isn't calculated, but taken as 0.1 eV. The transitions between bands are smeared by 0.1 eV, and their lifetimes, which would smooth peaks and dips, are left out.", "A reflectance is a flat surface's at normal incidence, and the colour is that of its mirror reflection in daylight. They and ε are means over polarisations. The film is free-standing and has that mean ε, and the sunlight is AM1.5G. The sphere is far smaller than the wavelength, and a value for a range is a mean over photon energy. The dip is the lowest clear local minimum from 390 to 750 nm, and its place is only rough.", "Local fields would change ε most for light polarised perpendicular to its layers.", "The lowest plasmon is taken as the first energy at which ε₁ rises through zero with an ε₂ under 2, or under 5 if that zero is sharp. The strongest peak of energy loss can lie far higher."], "structure": {"cell": {"a": 3.654, "c": 6.431}, "sites": [["Ti", "1a", 0, 0, 0], ["Te", "1b", "1/3", "2/3", 0.2827], ["Se", "1c", "2/3", "1/3", 0.7821]], "relaxed_in": "r²SCAN+rVV10", "starting_structure": "a calculated one from the Materials Project"}, "values": {"unscreened_plasma_energy_of_free_electrons_eV": 2.18, "least_unscreened_plasma_energy_over_polarisations_eV": 0.71, "polarisation_of_plasmon_and_onset": "across c", "lowest_plasmon_eV": 6.43, "interband_onset_eV": null, "reflectance_percent": {"450 nm": 32, "550 nm": 36, "633 nm": 36, "650 nm": 37}, "permittivity_at_633_nm": {"ε1": 3.9, "ε2": 8.0}, "dip_in_reflectance": {"wavelength_nm": 460, "reflectance_percent": 32}, "interband_ε2": {"0.5 eV": 3.8, "0.75 eV": 21, "1 eV": 27, "1.25 eV": 29, "1.5 eV": 13, "2 eV": 7.8, "3 eV": 8.7, "5 eV": 4.8}, "colour_CIELAB": {"L*": 66, "a*": -2, "b*": 3, "C*": 4}, "sunlight_absorbed_by_an_opaque_piece_percent": 55, "daylight_through_a_10_nm_film_percent": 44, "width_of_hyperbolic_range_eV": 0.07, "absorption_of_a_small_sphere_in_water_um2_per_um3": {"400 to 700 nm": 16, "700 to 1350 nm": 5.7}, "mean_interband_ε2_from_800_to_2500_nm": 21}, "ground_state": {"method": "r²SCAN+rVV10", "program": "dft", "energy_above_hull_meV_per_atom": 0, "magnetic_order": "none"}, "notes_on_the_results": {"notes": ["The free electrons' plasma energy is 2.18 eV (2.6 across c and 0.7 along c). The plasmon is given for light polarised across c, where the crystal conducts best. That polarisation's ε₁ first rises through zero at 0.42 eV, but with an ε₂ of 9.9 that is too damped to count as a plasmon. The lowest zero that is sharp, or has little loss, is the plasmon at 6.43 eV. By axis, the lowest plasmons are: 6.43 eV (a zero at 0.42 eV is too damped) across c and none under 8 eV (a zero at 0.17 eV is too damped) along c.", "Up to 8 eV, the mean ε₂ of the transitions between bands has local peaks of 30 at 1.2 eV and 12 at 4.2 eV. For light polarised across c, the ε₂ of the transitions between bands is already over 1 at 0.3 eV, the lowest energy that is looked at, so no onset is given. A clear window, in which it stays under 1 just above the plasmon, is looked for only where the plasmon lies under 5 eV.", "Between 0.5 and 5 eV, a small sphere of it in water absorbs with its most prominent peak at 4.86 eV, where its cross-section for each volume is 88 μm² per μm³ and ε is −2.7 + 5.1i for the polarisation that absorbs most. The sphere's plasmon needs ε₁ near −3.5 and a small ε₂.", "From 0.3 eV, the lowest energy that is looked at, to 0.37 eV the crystal is hyperbolic: ε₁ is negative for one polarisation and positive for another, and in both larger in size than ε₂. The loss matters least at 0.30 eV, where ε is −43 + 27i across c and 7.9 + 1.7i along c. Its upper end is set by the negative ε₁, and just beyond it ε is −11 + 13i across c."]}, "run_times": {"this_property": ["r²SCAN+rVV10 single point with independent-particle optics (3 atoms, 972 k-points, 27 empty bands, k·p interpolation between the k-points): 3.1 min on 4 vCPUs (AMD EPYC)."]}}